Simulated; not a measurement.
{"formula": "LaAl2", "space_group": "Fd-3m", "property": "relaxed structure and ground state", "method": {"name": "vdW-DF3-opt2", "program": "VASP 6.6.1", "in_general": "The crystal is relaxed with density functional theory in VASP, a plane-wave PAW code, using vdW-DF3-opt2, a nonlocal van der Waals functional, with spin. DFT starts from a learned potential's guess (PET-MAD or PET-OMat) where that lies near the starting structure, and from the starting structure too where the guess goes far. A few collinear magnetic orders are tried wherever a moment survives, and the relaxation keeps the starting symmetry unless such an order lowers it. All this is at 0 K, for perfectly ordered crystals, without zero-point energy, spin–orbit coupling or a Hubbard U. VASP gives the energies, forces and stresses, and our own optimiser moves the atoms and the cell, with the stress corrected for the finite cutoff."}, "structure": {"origin_choice": 2, "cell": {"a": 8.091}, "sites": [["La", "8a", 0.125, 0.125, 0.125], ["Al", "16d", 0.5, 0.5, 0.5]], "relaxed_in": "vdW-DF3-opt2", "starting_structure": "a calculated one from the Materials Project", "before_relaxation": {"space_group": "Fd-3m", "origin_choice": 2, "cell": {"a": 8.129}, "sites": [["La", "8a", 0.125, 0.125, 0.125], ["Al", "16d", 0.5, 0.5, 0.5]]}}, "values": {"volume_Å3_per_atom": 22.07, "density_g_per_cm3": 4.84, "formation_energy_eV_per_atom": -0.515, "band_gap_eV": 0.0, "magnetic_order": "none"}, "notes_on_the_results": {"notes": ["Relaxed LaAl₂: space group Fd-3m, 6 atoms in the primitive cell, 22.07 Å³ per atom, 4.84 g/cm³", "Neighbours: La has 12 Al at 3.35 Å and 4 La at 3.50 Å. Al has 6 Al at 2.86 Å and 6 La at 3.35 Å [icosahedron].", "Formation energy: −0.515 eV per atom, from double hcp La (space group P6_3/mmc) and fcc Al (space group Fm-3m).", "Magnetism: no moments. No lower state came from starting with parallel spins.", "Band gap (vdW-DF3-opt2): none, so it is a metal. The density of states at the Fermi level, averaged over about 0.1 eV, is 0.68 per eV per atom."]}, "run_times": {"this_calculation": ["VASP, vdW-DF3-opt2 single point, 4 runs (6 atoms): from 17 s (6×6×6 k-mesh, light settings) to 33 s (4×4×4 k-mesh, spin-polarised, light settings) on 16 vCPUs, summing to 1.7 min.", "The learned potential PET-OMat, finite-difference Hessian to precondition DFT's relaxation (6 atoms): 9 s on 4 vCPUs (Intel Xeon).", "VASP, vdW-DF3-opt2 relaxation (6 atoms, 5×5×5 k-mesh, 3 steps): 42 s on 16 vCPUs (AMD EPYC).", "VASP, vdW-DF3-opt2 single point with band energies (6 atoms, 7×7×7 k-mesh, bands at 47 k-points): 37 s on 16 vCPUs (Intel Xeon).", "Together these used 48 vCPU-minutes."]}}